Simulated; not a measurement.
{"formula": "K6OTe2", "space_group": "P-3m1", "property": "orbital make-up of the electronic states", "method": {"name": "r²SCAN+rVV10, with Löwdin's projections of the states", "program": "our DFT code", "known_error": "In our tests on 61 crystals, our DFT code and VASP agreed within 0.05 eV on a centre and 1 point on a share nine times in ten, but another choice of orbitals often changes a share by 10 to 60% of itself, and typically moves a centre by 0.1 eV, or by 0.3 for an early metal's d and 0.7 for a metal's p."}, "notes": ["Our DFT code projects the states on free atoms' orbitals, made orthogonal by Löwdin's method, and our own script averages over energy, so counts and shares are approximate.", "A shell's centre is the mean energy of the middle 80% of its filled states, over all its element's atoms, and its marks are the means around their 10% and 90% points. Its count includes its share of the bonds, so a formally empty shell has one too.", "What a shell has below the lowest energy that is counted, as in the 2s bands of N, O and F, is left out, so its count can be short.", "Energies are from the valence-band top, and states are counted down to −12 eV, or −17 for K 3p and Te 5s. A shell may have gaps between its marks, so its centre is a mean and needn't be a level. Weight in a distant band can pull a mark far out, and the centre too.", "The shares of the highest filled and the lowest empty state are means over any states that are degenerate with them. Those within 0.3 eV can differ, since a flatter band nearby can outweigh that state.", "These states are calculated without spin–orbit coupling, which would split Te 5p.", "The remaining notes are on the crystal's structure and ground state.", "The gap in r²SCAN+rVV10 is typically 20 to 30% too narrow, by our tests."], "caution": "Some of these results are doubtful; see the notes after them.", "structure": {"cell": {"a": 7.495, "c": 5.884}, "sites": [["K", "6i", 0.1707, 0.8293, 0.2237], ["O", "1a", 0, 0, 0], ["Te", "2d", "1/3", "2/3", 0.7318]], "relaxed_in": "r²SCAN+rVV10", "starting_structure": "a calculated one from the Alexandria database"}, "values": {"filled_shells": {"K 3p": {"electrons_per_atom": 6.0, "centre_eV": -13.72, "lower_mark_eV": -14.0, "upper_mark_eV": -13.4}, "O 2p": {"electrons_per_atom": 5.4, "centre_eV": -0.18, "lower_mark_eV": -0.5, "upper_mark_eV": -0.1}, "Te 5s": {"electrons_per_atom": 1.8, "centre_eV": -9.25, "lower_mark_eV": -9.3, "upper_mark_eV": -9.2}, "Te 5p": {"electrons_per_atom": 5.3, "centre_eV": -0.85, "lower_mark_eV": -1.3, "upper_mark_eV": -0.5}}, "shares_within_0.3_eV_of_the_valence_band_top_percent": {"O 2p": 82, "Te 5p": 11, "the rest": 7}, "shares_within_0.3_eV_of_the_conduction_band_bottom_percent": {"Te 5s": 14, "Te 5p": 5, "O 2p": 1, "the rest": 80}, "shares_of_the_highest_filled_state_percent": {"O 2p": 68, "Te 5p": 27, "the rest": 5}, "shares_of_the_lowest_empty_state_percent": {"Te 5s": 17, "the rest": 83}}, "ground_state": {"method": "r²SCAN+rVV10", "program": "our DFT code", "energy_above_hull_meV_per_atom": 0, "magnetic_order": "none"}, "notes_on_the_results": {"notes": ["The highest energy at which K 3p holds most of the states is −13.03 eV, and the next band begins 3.60 eV above that.", "The rest of the states lies in shells that aren't named, such as most elements' outer s, or in no orbital, as between the atoms. At the conduction-band bottom it is so large that the named shells are a poor description. Most metals' empty p shells aren't projected on, so their neighbours' counts and shares take in part of that weight."]}, "run_times": {"this_property": ["Our DFT code, r²SCAN+rVV10 single point with density of states (9 atoms, 80 k-points, 810-point k-mesh for the density of states): 22 s on 16 vCPUs (Intel Xeon)."]}}